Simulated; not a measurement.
{"formula": "O", "space_group": "Fmmm", "property": "band gap", "method": {"name": "HSE06, without phonons or spin–orbit coupling", "program": "dft", "known_error": "In our tests on crystals of molecules or rare-gas atoms, HSE06's gap was 2 to 4.6 eV narrower than our G₀W₀'s and 3.8 narrower than one measured band gap, though 0.3 above one edge of absorption."}, "notes": ["Whether the gap is direct is judged in the zone of the magnetic cell, which is twice as large as the crystal's primitive cell and folds its bands.", "The remaining notes are on the crystal's structure and ground state.", "r²SCAN+rVV10 can choose the wrong magnetic order, or give one to a crystal that really has none."], "structure": {"cell": {"a": 3.337, "b": 4.446, "c": 7.376}, "sites": [["O", "8i", 0, 0, 0.0817]], "relaxed_in": "r²SCAN+rVV10", "starting_structure": "a calculated one from the Materials Project"}, "values": {"band_gap_eV": 4.37, "gap_type": "direct", "least_direct_gap_eV": 4.37, "sizes_of_the_largest_moments_within_atomic_spheres_μB": {"O": 0.55}}, "ground_state": {"method": "r²SCAN+rVV10", "program": "dft", "energy_above_hull_meV_per_atom": 0, "band_gap_eV": 2.48, "magnetic_order": "antiferromagnetic"}, "notes_on_the_results": {"notes": ["The remaining notes are on the crystal's structure and ground state.", "The crystal's relaxation began in space group R-3m with 2 atoms in the primitive cell, and didn't keep that symmetry."]}, "run_times": {"this_property": ["HSE06 single point with band energies (4 atoms, 144 k-points, bands at 3 k-points, spin-polarised): 15 s on 16 vCPUs (Intel Xeon)."]}}